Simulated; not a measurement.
{"formula": "LaB3O6", "space_group": "P2_1/c", "property": "elastic stiffness", "method": {"name": "r²SCAN, from the stresses under strains of about 1% with the atoms relaxed, at 0 K", "program": "dft", "known_error": "In our tests of r²SCAN on semiconductors and insulators without moments, the bulk modulus was typically 6% from the measured one (167 crystals), and the shear modulus 4%, mostly too high (57)."}, "notes": ["The constants are the independent ones, in Voigt's notation, with x along a and y in the plane of a and b.", "The first three moduli are a polycrystal's, as Hill's means of Reuss's and Voigt's bounds, and they give the sound speeds and the Debye temperature. The hydrostatic bulk modulus is a single crystal's, in the limit of zero pressure. The minimum conductivity is Cahill's estimate of what vibrations alone would carry in the same solid fully disordered, at high temperature, and isn't the crystal's.", "An elastically stable crystal can still have unstable vibrations.", "The remaining notes are on the crystal's structure and ground state.", "The measured crystal that matches it was made under high pressure, and may be only metastable at normal pressure.", "The gap in r²SCAN is typically 20 to 30% too narrow, by our tests."], "values": {"bulk_modulus_GPa": 183, "shear_modulus_GPa": 112, "young_modulus_GPa": 279, "poisson_ratio": 0.25, "elastically_stable": true, "elastic_constants_GPa": {"C11": 372, "C12": 71.4, "C13": 103, "C22": 380, "C23": 107, "C33": 330, "C44": 91.5, "C55": 127, "C66": 88.6, "C15": 17.1, "C25": 3.5, "C35": -7.4, "C46": -1.2}, "density_g_per_cm3": 4.88, "hydrostatic_bulk_modulus_GPa": 183, "bulk_modulus_bounds_GPa": [183, 183], "shear_modulus_bounds_GPa": [110, 115], "universal_anisotropy_index": 0.23, "bulk_over_shear_modulus": 1.63, "young_moduli_along_x_y_z_GPa": [332, 341, 279], "linear_compressibilities_along_x_y_z_per_TPa": [1.84, 1.76, 1.88], "longitudinal_sound_speed_km_per_s": 8.25, "transverse_sound_speed_km_per_s": 4.8, "mean_sound_speed_km_per_s": 5.32, "debye_temperature_K": 759, "minimum_lattice_thermal_conductivity_W_per_m_K": 2.3}, "measured": ["Measured on LaB3O6 (C2/c): density 4.219 g/cm³ (single crystal, calculated from X-ray cell).", "Measured on LaB3O6 (C2/c): density 4.2 g/cm³ (single crystal, X-ray density, X-ray diffraction)."], "structure": {"cell": {"a": 4.242, "b": 11.734, "c": 7.313, "beta": 91.14}, "sites": [["La", "4e", 0.2194, 0.1241, 0.3815], ["B", "4e", 0.1956, 0.0937, 0.874], ["B", "4e", 0.3112, 0.6218, 0.4274], ["B", "4e", 0.3233, 0.666, 0.7887], ["O", "4e", 0.153, 0.6275, 0.6104], ["O", "4e", 0.2066, 0.524, 0.3191], ["O", "4e", 0.2206, 0.7159, 0.3079], ["O", "4e", 0.2501, 0.5904, 0.9367], ["O", "4e", 0.3329, 0.1679, 0.7367], ["O", "4e", 0.3494, 0.1206, 0.0463]], "relaxed_in": "r²SCAN", "starting_structure": "a measured one from the Crystallography Open Database"}, "ground_state": {"method": "r²SCAN", "program": "dft", "energy_above_hull_meV_per_atom": 2, "magnetic_order": "none"}, "run_times": {"this_property": ["r²SCAN relaxation in a fixed cell for the elastic constants, 9 runs (40 atoms, 56 k-points): from 13 s (2 steps) to 60 s (8 steps) on 16 vCPUs (AMD EPYC), summing to 5.4 min."]}}